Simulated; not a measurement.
{"formula": "NiMnTe", "space_group": "F-43m", "property": "optical response and colour of a metal", "method": {"name": "r²SCAN", "program": "dft", "known_error": "In our tests on 21 metals, its reflectance near 633 nm missed the measured one by 4 percentage points in the median, but by 19 to 28 in copper, TiN and AuAl₂, and in an earlier test by 38 in VN."}, "notes": ["The spectrum is that of independent particles, without local fields or spin–orbit coupling. The free electrons' damping isn't calculated, but taken as 0.1 eV. The transitions between bands are smeared by 0.1 eV, and their lifetimes, which would smooth peaks and dips, are left out.", "A reflectance is a flat surface's at normal incidence, and the colour is that of its mirror reflection in daylight. They and ε are means over polarisations. The film is free-standing and has that mean ε, and the sunlight is AM1.5G. The sphere is far smaller than the wavelength, and a value for a range is a mean over photon energy. The dip is the lowest clear local minimum from 390 to 750 nm, and its place is only rough.", "These are the figures of the magnetic order that is given, and can change much with that order. The plasma energy and colour can be far off if the moments are false.", "The remaining notes are on the crystal's structure and ground state.", "r²SCAN can give a metal moments that are too large, or that the real one lacks, and can choose the wrong order.", "r²SCAN's large moments on Mn made several metals' volumes over 5% too large in our tests."], "caution": "Some of these results are doubtful; see the notes after them.", "values": {"unscreened_plasma_energy_of_free_electrons_eV": null, "lowest_plasmon_eV": null, "interband_onset_eV": null, "reflectance_percent": {"450 nm": 51, "550 nm": 47, "633 nm": 43, "650 nm": 43}, "permittivity_at_633_nm": {"ε1": 18, "ε2": 12}, "dip_in_reflectance": {"wavelength_nm": 400, "reflectance_percent": 42}, "interband_ε2": {"0.5 eV": 1.8, "0.75 eV": 1.7, "1 eV": 2.2, "1.25 eV": 5.5, "1.5 eV": 13, "2 eV": 12, "3 eV": 15, "5 eV": 8.6}, "colour_CIELAB": {"L*": 74, "a*": -2, "b*": -3, "C*": 4}, "sunlight_absorbed_by_an_opaque_piece_percent": 55, "daylight_through_a_10_nm_film_percent": 24, "absorption_of_a_small_sphere_in_water_um2_per_um3": {"400 to 700 nm": 8.5, "700 to 1350 nm": 1.8}, "mean_interband_ε2_from_800_to_2500_nm": 4.7}, "structure": {"cell": {"a": 5.99}, "sites": [["Ni", "4a", 0, 0, 0], ["Mn", "4c", 0.25, 0.25, 0.25], ["Te", "4d", 0.75, 0.75, 0.75]], "relaxed_in": "r²SCAN", "starting_structure": "a calculated one from the Alexandria database"}, "ground_state": {"method": "r²SCAN", "program": "dft", "energy_above_hull_meV_per_atom": 80, "magnetic_order": "ferromagnetic", "kind_of_order_is_decided_in_this_method": false}, "notes_on_the_results": {"notes": ["In this method it is a semimetal, whose few free carriers depend on how the Fermi level is smeared. Their plasma energy comes out about 0.3 eV, which is too rough to count as a value, and the plasmon gets none either.", "Up to 8 eV, the mean ε₂ of the transitions between bands has local peaks of 22 at 2.7 eV and 19 at 3.5 eV. It is already over 1 at 0.3 eV, the lowest energy that is looked at, so no onset is given.", "Between 0.5 and 5 eV, a small sphere of it in water absorbs with its most prominent peak at 3.03 eV, where its cross-section for each volume is 17 μm² per μm³ and ε is 4.6 + 14i. By 5 eV that cross-section has risen further, to 54. The sphere's plasmon needs ε₁ near −3.5 and a small ε₂.", "The remaining notes are on the crystal's structure and ground state.", "The magnetic order is undecided, since the lowest states are too close to rank with confidence.", "The ground state's bands, in r²SCAN, touch or overlap only slightly, and that functional can close a real gap."]}, "run_times": {"this_property": ["r²SCAN single point with independent-particle optics (3 atoms, 16×16×16 k-mesh, 55 bands, k·p interpolation between the k-points, spin-polarised): 1.8 min on 4 vCPUs (Intel Xeon)."]}}